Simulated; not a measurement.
{"formula": "CuInSiSe4", "space_group": "I-4", "property": "large polarons", "method": {"name": "r²SCAN+rVV10, by Fröhlich's model and Feynman's solution of it, from the band masses, the Born charges and the vibrations at Γ, with the response to a field in r²SCAN", "program": "dft", "known_error": "In our tests on six simple semiconductors and halides, the electrons' coupling lay within 20% of the value that follows from measurements in five (listed by Devreese, arXiv:cond-mat/0004497) and was half of it in CuCl (whose measured phonon we took from memory), and holes, edges of d or f bands and compounds of Pb, Bi or Po weren't tested."}, "notes": ["Spin–orbit coupling is left out. Where an edge is made of the levels of In or Se, other than s levels, it can change that carrier's mass severalfold, and the other values change with the mass.", "Masses are in electron masses, at the polar phonons' energy from each band edge, and α is the Fröhlich coupling. The model leaves out short-range forces, which can trap a carrier whatever its α.", "Here k is in the reciprocal vectors of the cell that is given.", "The remaining notes are on the crystal's structure and ground state.", "r²SCAN+rVV10 puts Cu's and Ag's filled d levels too high, so such a compound's gap is typically 0.6 to 1.1 eV too narrow, and can close."], "caution": "Some of these results are doubtful; see the notes after them.", "structure": {"cell": {"a": 5.78, "c": 10.32}, "sites": [["Cu", "2a", 0, 0, 0], ["In", "2b", 0, 0, 0.5], ["Si", "2c", 0, 0.5, 0.25], ["Se", "8g", 0.2279, 0.2422, 0.1402]], "relaxed_in": "r²SCAN+rVV10", "starting_structure": "a calculated one, made by putting other elements into a structure from the Materials Project or the Crystallography Open Database and relaxing it with the learned potential PET-OMat"}, "values": {"electron_frohlich_coupling": 0.378, "electron_polaron_binding_meV": 9.4, "electron_polaron_mass_m_e": 0.21, "hole_frohlich_coupling": 0.705, "hole_polaron_binding_meV": 18, "hole_polaron_mass_m_e": 0.92, "mean_longitudinal_polar_phonon_meV": 25}, "ground_state": {"method": "r²SCAN+rVV10", "program": "dft", "energy_above_hull_meV_per_atom": 0, "magnetic_order": "none"}, "notes_on_the_results": {"notes": ["ε∞ is 7.55 and ε₀ is 10.1, and 1/ε∞ − 1/ε₀, as a mean over directions, is 0.0338. The longitudinal polar modes that screen most lie between 8 and 53 meV. One mean stands for them only roughly.", "Electrons, at Γ: the conductivity mass is 0.19, and α uses ⟨√m⟩² = 0.20. Summed over the polar modes, α is 0.38, and with a mean phonon of 25 meV the length √(ħ/2mω) is 27.6 Å. The polaron is bound by 9.4 meV, and its mass is 0.21.", "Holes, at Γ: the conductivity mass is 0.81, and α uses ⟨√m⟩² = 0.71, over 2 bands. Summed over the polar modes, α is 0.71, and with a mean phonon of 25 meV the length √(ħ/2mω) is 14.8 Å. The polaron is bound by 17.5 meV, and its mass is 0.92. By direction and band, the masses run from about 0.18 to 2.5 or more, so one mass stands for them only roughly. Another valley at a point near k = (0.44, 0.47, 0), 0.09 eV further from the gap, is left out.", "With so narrow a calculated gap, ε∞ and a light band's mass can be far off, and the polarons' values with them."]}, "run_times": {"this_property": ["r²SCAN+rVV10 finite-difference Γ-point phonons with their ground state (7 atoms, 128 k-points): 49 s on 16 vCPUs (AMD EPYC).", "r²SCAN DFPT permittivity and Born charges with their ground state (7 atoms, 128 k-points, further k-points of its own for the field's response): 33 s on 16 vCPUs (AMD EPYC).", "r²SCAN+rVV10 single point with band energies, 4 runs (7 atoms, 4×4×4 k-mesh): from 10 s (bands at 26 k-points) to 14 s (bands at 49 k-points) on 4 vCPUs (AMD EPYC), summing to 50 s.", "Together these used 25 vCPU-minutes."]}}